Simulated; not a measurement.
{"formula": "BaW2TeO9", "space_group": "P2_1", "property": "surface energy and band edges", "of": {"face": "(1 0 2)", "termination": "O, with O at 0.37 Å and 3 O at 0.75 Å beneath it as cut"}, "method": {"name": "r²SCAN on a slab", "program": "dft"}, "notes": ["The cut isn't flat, but goes round some atoms.", "The cut breaks 9.4 Ba–O (2.72 to 3.18 Å), 3.8 W–O (2.21 to 2.23 Å) and 1.9 Te–O (2.14 Å) bonds per nm², for the two new faces together.", "The slab is bare and stoichiometric. A learned potential (PET-OMat) chose its cut and starting positions, from which r²SCAN relaxed it, with its middle held.", "The values leave out spin–orbit coupling.", "The remaining notes are on the crystal's structure and ground state.", "A real form can lie above another if it is made at high pressure or temperature. DFT can also misrank two forms, as r²SCAN puts rutile above anatase, and hcp Co above bcc.", "In a wide-gap oxide of Ti, V, Nb, Ta, Mo or W, the gap in r²SCAN is typically 0 to 15% below the measured edge of absorption, by our tests."], "caution": "Some of these results are doubtful; see the notes after them.", "structure": {"cell": {"a": 5.518, "b": 7.471, "c": 8.914, "beta": 90.38}, "sites": [["Ba", "2a", 0.2339, 0, 0.4372], ["W", "2a", 0.2797, 0.5201, 0.2638], ["W", "2a", 0.2777, 0.6985, 0.8243], ["Te", "2a", 0.1231, 0.2588, 0.9134], ["O", "2a", 0.0117, 0.144, 0.7037], ["O", "2a", 0.0399, 0.4813, 0.8289], ["O", "2a", 0.0494, 0.3413, 0.1254], ["O", "2a", 0.2074, 0.6779, 0.0564], ["O", "2a", 0.2123, 0.7195, 0.6314], ["O", "2a", 0.2692, 0.3719, 0.416], ["O", "2a", 0.4668, 0.9047, 0.8562], ["O", "2a", 0.4826, 0.0463, 0.1712], ["O", "2a", 0.478, 0.6844, 0.3334]], "relaxed_in": "r²SCAN", "starting_structure": "a measured one from the Crystallography Open Database", "slab": {"atoms": 130, "thickness_A": 17.3, "surface_cell": {"a": 7.47, "b": 14.23, "gamma": 90.0}}}, "values": {"surface_energy_J_per_m2": null, "ionisation_energy_eV": null, "electron_affinity_eV": null}, "ground_state": {"method": "r²SCAN", "program": "dft", "energy_above_hull_meV_per_atom": 8, "magnetic_order": "none"}, "notes_on_the_results": {"notes": ["More than 3.5 Å below the face, neighbouring atoms move 0.5 Å against each other as the slab relaxes, so it may no longer be a piece of this crystal. So its figures are unreliable, and none is given as a value.", "The remaining notes are on the crystal's structure and ground state.", "The crystal lies 8 meV per atom above another structure of this formula, in space group Pnma."], "on_the_method": {"known_error": "None applies, since it gives no value."}}, "run_times": {"this_property": ["The learned potential PET-OMat, first guess at the structure, which DFT may not use (26 atoms): 11 s on 4 vCPUs (AMD EPYC).", "The learned potential PET-OMat, screening and relaxations of candidate slabs, 4 runs: from 3.4 min (at most 200 atoms, 1 face) to 14 min (at most 128 atoms, 13 faces) on 16 vCPUs, summing to 25 min.", "r²SCAN relaxation in a fixed cell, 8 runs (cell with vacuum): from 26 s (52 atoms, 9 k-points, 7 steps) to 2.2 min (130 atoms, 6 k-points, 9 steps) on 16 vCPUs (AMD EPYC), summing to 7.7 min.", "r²SCAN single point, 8 runs (cell with vacuum): from 19 s (52 atoms, 9 k-points) to 64 s (130 atoms, 6 k-points) on 16 vCPUs (AMD EPYC), summing to 4.2 min.", "r²SCAN single point, 5 runs: from 22 s (26 atoms, 36 k-points) to 47 s (52 atoms, 6 k-points, cell with vacuum) on 4 vCPUs (AMD EPYC), summing to 2.8 min.", "r²SCAN single point with band energies, 3 runs (cell with vacuum): from 92 s (78 atoms, 12 k-points, bands at 22 k-points) to 3.2 min (130 atoms, 6 k-points, bands at 14 k-points) on 16 vCPUs (AMD EPYC), summing to 6.4 min.", "r²SCAN single point with band energies, 2 runs (26 atoms, bands at 1 k-point): 16 s (16 k-points) and 17 s (24 k-points) on 4 vCPUs (AMD EPYC).", "HSE06 single point with band energies (26 atoms, 16 k-points, bands at 5 k-points): 48 s on 16 vCPUs (AMD EPYC).", "HSE06 single point, 2 runs (52 atoms, 6 k-points, cell with vacuum): 78 to 98 s each on 16 vCPUs (AMD EPYC).", "Together these used 13 vCPU-hours.", "These runs were for 5 cuts of its faces together."]}}